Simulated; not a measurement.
{"formula": "Ca2RhPd3As4", "space_group": "P-4m2", "property": "Bader charges", "method": {"name": "r²SCAN, with Bader's analysis of the density", "program": "our DFT code", "known_error": "In our tests on over 100 crystals, our DFT code's and VASP's mean charges of an element differed by 0.01 e in the median, and by about 0.3 e at most, in perchlorates, where our DFT code's match a calculation with all the electrons."}, "notes": ["Sites are numbered by element in the order of the structure's list, and are given only where an element's atoms differ by 0.05 e or more.", "A Bader charge is not an oxidation state: in a salt it's usually smaller, and in an alloy it also counts how the atoms share the space.", "Our own script averages the atoms' charges, and gives any maximum of the density on a bond between two like atoms of a non-metal or metalloid to those atoms.", "Electrons between the atoms, as in an electride, count as an atom's unless the density has a maximum there."], "structure": {"cell": {"a": 4.289, "c": 10.223}, "sites": [["Ca", "2g", 0, 0.5, 0.2499], ["Rh", "1a", 0, 0, 0], ["Pd", "1b", 0.5, 0.5, 0], ["Pd", "2g", 0, 0.5, 0.6331], ["As", "1c", 0.5, 0.5, 0.5], ["As", "1d", 0, 0, 0.5], ["As", "2g", 0, 0.5, 0.8709]], "relaxed_in": "r²SCAN", "starting_structure": "a calculated one from the Alexandria database"}, "values": {"mean_charges_e": {"Ca": 1.46, "Rh": -0.36, "Pd": -0.45, "As": -0.3}, "charges_of_unlike_sites_e": {"Pd1": -0.33, "Pd2": -0.51, "As1": -0.23, "As2": -0.24, "As3": -0.36}, "mean_basin_volumes_Å3": {"Ca": 13.9, "Rh": 19.8, "Pd": 19.9, "As": 20.2}}, "ground_state": {"method": "r²SCAN", "program": "our DFT code", "energy_above_hull_meV_per_atom": 82, "magnetic_order": "none"}, "run_times": {"this_property": ["Our DFT code, r²SCAN single point with Bader charges (10 atoms, 486 k-points): 45 s on 4 vCPUs (AMD EPYC)."]}}